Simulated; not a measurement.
{"material": "amorphous Al₀.₅Si₀.₅O₀.₇N₀.₇ on Si", "family": "amorphous insulators on silicon, germanium and other cubic channels", "design": {"channel": "Si", "host": "Al", "guest": "Si", "share": 0.5, "nitrogen": 0.5}, "what": "one periodic stack of amorphous Al₀.₅Si₀.₅O₀.₇N₀.₇ and Si(001), with two interfaces", "formula": "Al30N48O49Si118", "method": "A stack is periodic, with two abrupt interfaces on Si(001), and has no native oxide, interlayer, hydrogen or fixed charge. The insulator has just enough extra anions to take the electrons of the faces' cut bonds. The insulator was melted and quenched between the faces by the learned potential PET-MAD, with every mass set to 25 u, under restraints that keep the channel whole, its back bonds free of anions, the anions apart and the film unpolarised. Then r²SCAN relaxed it for up to about eight steps at one k-point, with the channel's inner planes held, and lined up the two sides by the potentials at their atoms. The insulator's edges are medians over 6 cells of the glass alone, which PET-MAD quenched and r²SCAN relaxed. They are from PBE0 with 1/ε∞ of exact exchange, in one snapshot of PET-MAD's zero-point and 300 K vibrations. The channel's edges are HSE06's at r²SCAN's lattice, with the valence edge raised as spin–orbit coupling raises r²SCAN's. The code is our DFT code, but for the channel's lattice and spin–orbit shift and the glass's ε∞, which are VASP's.", "check_against_measurements": {"summary": "This method failed its check, against internal photoemission from one group on 12 channels and photoemission from seven groups on silicon. Between channels, a change in the insulator's conduction edge over the channel's valence edge was 0.68 eV off (root mean square), where 0.5 was allowed and predicting no change gives 0.70. A change of insulator was 0.69 eV off for electrons, against 0.64, and 0.87 for holes, against 0.92. Without silica, both were about twice as far off as predicting no change. Against internal photoemission, the conduction edges of insulators other than silica lay 0.5 eV too low on silicon, on average, and 0.5 eV too high on germanium. Barriers for holes were 0.7 eV too high on average, and Al₂O₃'s and HfO₂'s on silicon 0.9 to 2.3 eV too high. Nine of the alloy channels weren't compared, SiGe among them. The channel's gap, which the barrier for electrons subtracts, is unchecked, as are the density, the permittivity and the bonds.", "properties": {}}, "caveats": ["The potential feels no long-range field, and it sets where the ions near the interface end up, and so the interface's dipole. Melting eight pairs again in r²SCAN moved their mean barriers by up to 0.7 eV, and the standard errors leave that out.", "A stack has a gap if r²SCAN gives it over 0.3 eV at its one k-point. The others are averaged in, and the mean is unsound if they are the majority.", "By our own rule, a cell is partly crystallised if its cations' strongest Bragg peak is over half a perfect crystal's. Glassy ones have 0.15 to 0.4 of it, and some lie between.", "The hybrid's gaps of these glasses can miss those of real films by about 2 eV either way. Silica's is 9.9 eV against a measured 8.9 (Afanas'ev and Stesmans, 2000)."], "against_photoemission": "This very pair wasn't compared. In the check's Si₀.₅₇Hf₀.₄₃O₁.₂₆N₀.₄₉ on Si, the insulator's conduction edge over the channel's valence edge is 0.38 eV above one group's measured value, and the barrier for holes is 0.60 eV above one group's measured value. Nitrogen moves the valence edge, and this design may miss by another amount.", "this_stack": {"electron_barrier_ev": 1.672, "hole_barrier_ev": 3.072, "r2scan_gap_at_one_k_point_ev": 0.021}, "mean_of_all_stacks": {"electron_barrier_ev": 1.445, "hole_barrier_ev": 3.295, "percent_with_a_gap": 50.0}, "partly_crystallised": false, "strongest_bragg_peak_of_the_cations": 0.204, "mean_atom_of_the_channel_faces": {"bonds_to_insulator_anions": 1.938, "bonds_to_insulator_cations": 0.312, "bonds_along_the_face": 0.0, "share_with_under_four_bonds": 0.062}, "largest_force_left_ev_angstrom": 0.12, "quench_ps": 13.8, "structure_from_learned_potential": {"lattice_angstrom": [[10.88, 0.0, 0.0], [0.0, 10.88, 0.0], [0.0, 0.0, 32.521]], "sites_fractional": [["Si", 0.9749, 0.9799, 0.416], ["Si", 0.2569, 0.2789, 0.4154], ["Si", 0.0581, 0.552, 0.4173], ["Si", 0.2475, 0.7476, 0.4132], ["Si", 0.4442, 0.9629, 0.4257], ["Si", 0.7666, 0.2361, 0.4321], ["Si", 0.4787, 0.468, 0.4156], ["Si", 0.7554, 0.773, 0.4275], ["Si", 0.13, 0.3936, 0.3723], ["Si", 0.3661, 0.1207, 0.3806], ["Si", 0.1165, 0.8696, 0.3746], ["Si", 0.381, 0.6222, 0.3741], ["Si", 0.6315, 0.3554, 0.3822], ["Si", 0.8777, 0.1323, 0.3776], ["Si", 0.6102, 0.8732, 0.3829], ["Si", 0.8769, 0.6353, 0.3831], ["Si", 0.002, 0.2562, 0.3351], ["Si", 0.2462, 0.9995, 0.3356], ["Si", 0.991, 0.747, 0.334], ["Si", 0.2568, 0.5059, 0.331], ["Si", 0.4997, 0.2424, 0.3373], ["Si", 0.743, 0.0009, 0.3384], ["Si", 0.5038, 0.7517, 0.3347], ["Si", 0.7528, 0.4967, 0.3401], ["Si", 0.125, 0.125, 0.2927], ["Si", 0.375, 0.375, 0.2927], ["Si", 0.125, 0.625, 0.2927], ["Si", 0.375, 0.875, 0.2927], ["Si", 0.625, 0.125, 0.2927], ["Si", 0.875, 0.375, 0.2927], ["Si", 0.625, 0.625, 0.2927], ["Si", 0.875, 0.875, 0.2927], ["Si", 0.0, 0.0, 0.2509], ["Si", 0.25, 0.25, 0.2509], ["Si", 0.0, 0.5, 0.2509], ["Si", 0.25, 0.75, 0.2509], ["Si", 0.5, 0.0, 0.2509], ["Si", 0.75, 0.25, 0.2509], ["Si", 0.5, 0.5, 0.2509], ["Si", 0.75, 0.75, 0.2509], ["Si", 0.125, 0.375, 0.2091], ["Si", 0.375, 0.125, 0.2091], ["Si", 0.125, 0.875, 0.2091], ["Si", 0.375, 0.625, 0.2091], ["Si", 0.625, 0.375, 0.2091], ["Si", 0.875, 0.125, 0.2091], ["Si", 0.625, 0.875, 0.2091], ["Si", 0.875, 0.625, 0.2091], ["Si", 0.0, 0.25, 0.1673], ["Si", 0.25, 0.0, 0.1673], ["Si", 0.0, 0.75, 0.1673], ["Si", 0.25, 0.5, 0.1673], ["Si", 0.5, 0.25, 0.1673], ["Si", 0.75, 0.0, 0.1673], ["Si", 0.5, 0.75, 0.1673], ["Si", 0.75, 0.5, 0.1673], ["Si", 0.125, 0.125, 0.1255], ["Si", 0.375, 0.375, 0.1255], ["Si", 0.125, 0.625, 0.1255], ["Si", 0.375, 0.875, 0.1255], ["Si", 0.625, 0.125, 0.1255], ["Si", 0.875, 0.375, 0.1255], ["Si", 0.625, 0.625, 0.1255], ["Si", 0.875, 0.875, 0.1255], ["Si", 0.0031, 0.0019, 0.0833], ["Si", 0.2466, 0.2502, 0.085], ["Si", 0.9905, 0.5097, 0.0826], ["Si", 0.2512, 0.7423, 0.0826], ["Si", 0.504, 0.9991, 0.0868], ["Si", 0.7478, 0.2512, 0.0817], ["Si", 0.4999, 0.5056, 0.0812], ["Si", 0.7477, 0.7474, 0.0822], ["Si", 0.1236, 0.384, 0.0466], ["Si", 0.3727, 0.1138, 0.0473], ["Si", 0.122, 0.8661, 0.0429], ["Si", 0.377, 0.6282, 0.0365], ["Si", 0.6227, 0.3786, 0.0377], ["Si", 0.885, 0.1337, 0.0415], ["Si", 0.6232, 0.8808, 0.0441], ["Si", 0.8669, 0.6296, 0.035], ["Si", 0.9916, 0.286, 0.9997], ["Si", 0.2692, 0.972, 0.005], ["Si", 0.9714, 0.7908, 0.9955], ["Si", 0.252, 0.4817, 0.9991], ["Si", 0.4498, 0.2753, 0.009], ["Si", 0.7603, 0.9988, 0.0041], ["Si", 0.4834, 0.7905, 0.9969], ["Si", 0.7653, 0.4758, 0.9904], ["Al", 0.1652, 0.3338, 0.733], ["N", 0.1273, 0.6342, 0.7814], ["Al", 0.8264, 0.4312, 0.7216], ["Si", 0.3632, 0.9034, 0.8428], ["N", 0.8055, 0.2569, 0.9087], ["Al", 0.6973, 0.8757, 0.8696], ["Si", 0.4282, 0.3872, 0.61], ["N", 0.3939, 0.6988, 0.5034], ["N", 0.213, 0.5777, 0.6392], ["Al", 0.2555, 0.4326, 0.6635], ["Si", 0.5377, 0.4844, 0.6929], ["Al", 0.7642, 0.3624, 0.6432], ["Al", 0.3195, 0.0051, 0.9313], ["N", 0.1607, 0.2766, 0.6758], ["Al", 0.6764, 0.2008, 0.7658], ["N", 0.9424, 0.4694, 0.8208], ["O", 0.6467, 0.9165, 0.668], ["O", 0.5056, 0.6121, 0.9037], ["O", 0.7037, 0.4379, 0.8623], ["Si", 0.5526, 0.6373, 0.5875], ["N", 0.8577, 0.7276, 0.572], ["N", 0.8814, 0.551, 0.517], ["N", 0.0181, 0.3278, 0.5203], ["N", 0.3247, 0.3399, 0.9878], ["Si", 0.2046, 0.9449, 0.5851], ["Al", 0.6498, 0.7729, 0.696], ["N", 0.9573, 0.2038, 0.6158], ["Si", 0.661, 0.443, 0.5606], ["Al", 0.4865, 0.5752, 0.7938], ["N", 0.049, 0.7642, 0.7018], ["N", 0.345, 0.5941, 0.837], ["O", 0.645, 0.7282, 0.6128], ["N", 0.0181, 0.7538, 0.9464], ["Si", 0.7795, 0.7913, 0.6159], ["O", 0.4632, 0.9798, 0.8121], ["O", 0.4496, 0.8004, 0.8661], ["N", 0.9347, 0.5683, 0.7338], ["N", 0.6847, 0.8469, 0.8145], ["N", 0.7007, 0.5056, 0.9415], ["Al", 0.5921, 0.9274, 0.7763], ["N", 0.7962, 0.4278, 0.5894], ["Al", 0.9219, 0.8883, 0.5613], ["N", 0.2789, 0.3762, 0.5964], ["Si", 0.3293, 0.731, 0.5507], ["Si", 0.7757, 0.6641, 0.5187], ["N", 0.5826, 0.2637, 0.9176], ["Si", 0.0191, 0.2665, 0.6573], ["Si", 0.1311, 0.6485, 0.9309], ["O", 0.6747, 0.1649, 0.8203], ["Al", 0.6881, 0.4429, 0.8093], ["Al", 0.7969, 0.1527, 0.8569], ["Si", 0.9782, 0.5909, 0.7889], ["O", 0.0065, 0.4585, 0.4513], ["Al", 0.8119, 0.1169, 0.6042], ["N", 0.7031, 0.723, 0.4763], ["O", 0.9239, 0.1967, 0.8305], ["O", 0.3082, 0.77, 0.6904], ["Si", 0.9412, 0.3316, 0.9263], ["Si", 0.5665, 0.997, 0.7022], ["O", 0.6964, 0.2071, 0.6338], ["O", 0.986, 0.0505, 0.4621], ["O", 0.5058, 0.2193, 0.7733], ["O", 0.31, 0.258, 0.7377], ["O", 0.8144, 0.1854, 0.5525], ["N", 0.2004, 0.0545, 0.9686], ["Al", 0.9279, 0.3142, 0.7954], ["Al", 0.3032, 0.712, 0.6375], ["Al", 0.1704, 0.8712, 0.6836], ["O", 0.8161, 0.9413, 0.6043], ["Si", 0.2981, 0.4385, 0.8485], ["Si", 0.8449, 0.0034, 0.476], ["N", 0.6387, 0.5997, 0.5409], ["O", 0.8867, 0.6997, 0.8067], ["N", 0.8845, 0.3829, 0.9762], ["O", 0.2033, 0.0157, 0.7005], ["Al", 0.8996, 0.708, 0.9102], ["O", 0.2376, 0.4353, 0.5013], ["O", 0.2048, 0.4829, 0.7153], ["O", 0.261, 0.8281, 0.8165], ["O", 0.3033, 0.3768, 0.801], ["Al", 0.2482, 0.5893, 0.4917], ["N", 0.3809, 0.893, 0.975], ["Al", 0.296, 0.2121, 0.5793], ["N", 0.4135, 0.7018, 0.5932], ["O", 0.8417, 0.9408, 0.5202], ["Si", 0.6339, 0.6462, 0.9268], ["N", 0.7704, 0.3452, 0.7687], ["O", 0.4759, 0.985, 0.4749], ["Si", 0.0101, 0.4604, 0.8684], ["Al", 0.3613, 0.8813, 0.4928], ["Si", 0.7514, 0.7325, 0.7878], ["N", 0.5161, 0.863, 0.7295], ["N", 0.3712, 0.3981, 0.8902], ["N", 0.7712, 0.7609, 0.7361], ["N", 0.3226, 0.8632, 0.4377], ["O", 0.2096, 0.631, 0.5478], ["N", 0.6876, 0.4397, 0.686], ["Si", 0.6891, 0.3765, 0.9066], ["N", 0.6535, 0.0519, 0.7426], ["N", 0.8066, 0.3337, 0.4734], ["Al", 0.5513, 0.6436, 0.4899], ["Al", 0.1846, 0.5147, 0.5885], ["N", 0.7399, 0.7371, 0.9009], ["Si", 0.4346, 0.2646, 0.8976], ["N", 0.288, 0.8805, 0.5451], ["Si", 0.9272, 0.4212, 0.4903], ["N", 0.4634, 0.1007, 0.682], ["Al", 0.3004, 0.1395, 0.6968], ["O", 0.461, 0.2376, 0.5988], ["O", 0.8243, 0.7368, 0.661], ["O", 0.9054, 0.3479, 0.6771], ["Si", 0.3857, 0.6702, 0.882], ["Si", 0.4271, 0.7365, 0.7204], ["O", 0.0286, 0.4671, 0.5893], ["Al", 0.5156, 0.1346, 0.8198], ["O", 0.8622, 0.8934, 0.988], ["O", 0.2117, 0.8508, 0.627], ["N", 0.7203, 0.0315, 0.8886], ["O", 0.0167, 0.6058, 0.8905], ["N", 0.5443, 0.4783, 0.594], ["O", 0.657, 0.6054, 0.7938], ["O", 0.4261, 0.1814, 0.857], ["O", 0.3712, 0.3697, 0.4282], ["O", 0.0281, 0.3083, 0.7549], ["O", 0.4733, 0.4466, 0.7379], ["Al", 0.5322, 0.2064, 0.6473], ["Si", 0.9005, 0.7198, 0.7088], ["O", 0.5856, 0.7229, 0.9669], ["O", 0.1763, 0.2446, 0.4557], ["Si", 0.1674, 0.3033, 0.5023], ["O", 0.3579, 0.1696, 0.9291], ["O", 0.6364, 0.3241, 0.5311], ["N", 0.7347, 0.1205, 0.4723], ["O", 0.2559, 0.6972, 0.9064], ["O", 0.3005, 0.9749, 0.8796], ["O", 0.5312, 0.5227, 0.4578], ["O", 0.5241, 0.4215, 0.8072], ["O", 0.061, 0.9447, 0.573], ["N", 0.3835, 0.6752, 0.7652], ["N", 0.5277, 0.6446, 0.6925], ["Al", 0.2222, 0.2182, 0.9574], ["Al", 0.111, 0.6144, 0.7232], ["Si", 0.2639, 0.6855, 0.7989], ["N", 0.437, 0.3904, 0.6626], ["Si", 0.744, 0.2344, 0.5098], ["Si", 0.4176, 0.3404, 0.7697], ["O", 0.2402, 0.2061, 0.5304], ["N", 0.6785, 0.0884, 0.9739], ["O", 0.2536, 0.0753, 0.6019], ["N", 0.168, 0.642, 0.444], ["Al", 0.9055, 0.5581, 0.5736], ["N", 0.8499, 0.8962, 0.4365], ["Al", 0.9477, 0.3151, 0.5717], ["N", 0.1621, 0.5452, 0.9648], ["O", 0.1527, 0.4372, 0.8597], ["N", 0.0594, 0.2601, 0.9516], ["Si", 0.6904, 0.1399, 0.9268]]}, "structure_after_r2scan": {"lattice_angstrom": [[10.88, 0.0, 0.0], [0.0, 10.88, 0.0], [0.0, 0.0, 32.521]], "sites_fractional": [["Si", 0.9767, 0.9818, 0.4159], ["Si", 0.2581, 0.2817, 0.4147], ["Si", 0.0586, 0.5528, 0.4166], ["Si", 0.25, 0.7475, 0.412], ["Si", 0.4465, 0.9637, 0.4256], ["Si", 0.7696, 0.2389, 0.431], ["Si", 0.4811, 0.4696, 0.4144], ["Si", 0.7576, 0.7748, 0.4284], ["Si", 0.1298, 0.3943, 0.3716], ["Si", 0.3675, 0.1219, 0.3805], ["Si", 0.1181, 0.872, 0.3744], ["Si", 0.3836, 0.6229, 0.3731], ["Si", 0.6339, 0.356, 0.3814], ["Si", 0.8802, 0.1332, 0.3768], ["Si", 0.6124, 0.8744, 0.3831], ["Si", 0.8776, 0.6371, 0.383], ["Si", 0.0032, 0.2572, 0.3346], ["Si", 0.2479, 0.0006, 0.3355], ["Si", 0.9927, 0.7486, 0.3342], ["Si", 0.2576, 0.5065, 0.331], ["Si", 0.5001, 0.2434, 0.3371], ["Si", 0.7445, 0.0014, 0.3382], ["Si", 0.5053, 0.7536, 0.3346], ["Si", 0.7542, 0.4976, 0.3397], ["Si", 0.125, 0.125, 0.2927], ["Si", 0.375, 0.375, 0.2927], ["Si", 0.125, 0.625, 0.2927], ["Si", 0.375, 0.875, 0.2927], ["Si", 0.625, 0.125, 0.2927], ["Si", 0.875, 0.375, 0.2927], ["Si", 0.625, 0.625, 0.2927], ["Si", 0.875, 0.875, 0.2927], ["Si", 0.0, 0.0, 0.2509], ["Si", 0.25, 0.25, 0.2509], ["Si", 0.0, 0.5, 0.2509], ["Si", 0.25, 0.75, 0.2509], ["Si", 0.5, 0.0, 0.2509], ["Si", 0.75, 0.25, 0.2509], ["Si", 0.5, 0.5, 0.2509], ["Si", 0.75, 0.75, 0.2509], ["Si", 0.125, 0.375, 0.2091], ["Si", 0.375, 0.125, 0.2091], ["Si", 0.125, 0.875, 0.2091], ["Si", 0.375, 0.625, 0.2091], ["Si", 0.625, 0.375, 0.2091], ["Si", 0.875, 0.125, 0.2091], ["Si", 0.625, 0.875, 0.2091], ["Si", 0.875, 0.625, 0.2091], ["Si", 0.0, 0.25, 0.1673], ["Si", 0.25, 0.0, 0.1673], ["Si", 0.0, 0.75, 0.1673], ["Si", 0.25, 0.5, 0.1673], ["Si", 0.5, 0.25, 0.1673], ["Si", 0.75, 0.0, 0.1673], ["Si", 0.5, 0.75, 0.1673], ["Si", 0.75, 0.5, 0.1673], ["Si", 0.125, 0.125, 0.1255], ["Si", 0.375, 0.375, 0.1255], ["Si", 0.125, 0.625, 0.1255], ["Si", 0.375, 0.875, 0.1255], ["Si", 0.625, 0.125, 0.1255], ["Si", 0.875, 0.375, 0.1255], ["Si", 0.625, 0.625, 0.1255], ["Si", 0.875, 0.875, 0.1255], ["Si", 0.0054, 0.9992, 0.0831], ["Si", 0.2497, 0.2471, 0.0848], ["Si", 0.9936, 0.5063, 0.0821], ["Si", 0.2532, 0.7397, 0.0822], ["Si", 0.5067, 0.996, 0.0862], ["Si", 0.7507, 0.2482, 0.0817], ["Si", 0.5024, 0.5027, 0.0809], ["Si", 0.7507, 0.7444, 0.0818], ["Si", 0.1268, 0.379, 0.0457], ["Si", 0.3731, 0.108, 0.0466], ["Si", 0.1243, 0.8631, 0.0421], ["Si", 0.3789, 0.6234, 0.0358], ["Si", 0.6262, 0.3746, 0.0374], ["Si", 0.8874, 0.1296, 0.041], ["Si", 0.6262, 0.8762, 0.0432], ["Si", 0.8698, 0.6249, 0.0337], ["Si", 0.9961, 0.279, 0.999], ["Si", 0.2721, 0.9653, 0.0031], ["Si", 0.9752, 0.7851, 0.9946], ["Si", 0.2563, 0.4748, 0.9974], ["Si", 0.4528, 0.2696, 0.0096], ["Si", 0.7654, 0.992, 0.0032], ["Si", 0.4881, 0.7825, 0.9962], ["Si", 0.7695, 0.4685, 0.9893], ["Al", 0.1742, 0.3194, 0.731], ["N", 0.1348, 0.6242, 0.7792], ["Al", 0.8313, 0.4218, 0.7203], ["Si", 0.3736, 0.8916, 0.8405], ["N", 0.8125, 0.2472, 0.907], ["Al", 0.7025, 0.8663, 0.868], ["Si", 0.4289, 0.3789, 0.6073], ["N", 0.3935, 0.6981, 0.5021], ["N", 0.2199, 0.5693, 0.6388], ["Al", 0.2583, 0.4206, 0.6614], ["Si", 0.5421, 0.4706, 0.6912], ["Al", 0.7681, 0.3588, 0.6415], ["Al", 0.3268, 0.9969, 0.9299], ["N", 0.1644, 0.2692, 0.6732], ["Al", 0.6862, 0.1869, 0.7628], ["N", 0.948, 0.4588, 0.819], ["O", 0.6669, 0.8906, 0.6628], ["O", 0.5106, 0.6016, 0.9023], ["O", 0.7091, 0.4258, 0.8602], ["Si", 0.5506, 0.6334, 0.5866], ["N", 0.846, 0.7314, 0.5717], ["N", 0.8807, 0.555, 0.5177], ["N", 0.0185, 0.3323, 0.5193], ["N", 0.3283, 0.3324, 0.9867], ["Si", 0.2028, 0.9389, 0.5844], ["Al", 0.6585, 0.7497, 0.6957], ["N", 0.9583, 0.2051, 0.6135], ["Si", 0.6607, 0.4431, 0.5593], ["Al", 0.4929, 0.5659, 0.7935], ["N", 0.0552, 0.753, 0.7001], ["N", 0.3506, 0.5818, 0.8346], ["O", 0.6408, 0.7219, 0.6127], ["N", 0.0228, 0.7442, 0.9454], ["Si", 0.7621, 0.8063, 0.6213], ["O", 0.472, 0.9682, 0.8089], ["O", 0.4584, 0.7851, 0.8624], ["N", 0.9423, 0.5577, 0.7321], ["N", 0.6942, 0.8392, 0.8121], ["N", 0.7072, 0.497, 0.9396], ["Al", 0.605, 0.9188, 0.773], ["N", 0.7952, 0.4274, 0.5882], ["Al", 0.9157, 0.8863, 0.5619], ["N", 0.2786, 0.3705, 0.5954], ["Si", 0.3279, 0.7284, 0.5493], ["Si", 0.7751, 0.6698, 0.5207], ["N", 0.5888, 0.2549, 0.9149], ["Si", 0.0231, 0.2634, 0.6553], ["Si", 0.1363, 0.6411, 0.9293], ["O", 0.6844, 0.1444, 0.8163], ["Al", 0.6967, 0.4316, 0.8075], ["Al", 0.803, 0.1412, 0.8551], ["Si", 0.9859, 0.58, 0.7874], ["O", 0.0054, 0.462, 0.451], ["Al", 0.8136, 0.1209, 0.6014], ["N", 0.7047, 0.7264, 0.477], ["O", 0.9296, 0.1848, 0.8285], ["O", 0.3152, 0.7621, 0.6891], ["Si", 0.946, 0.3225, 0.9258], ["Si", 0.5819, 0.9824, 0.6975], ["O", 0.6975, 0.2057, 0.6316], ["O", 0.9863, 0.0543, 0.4615], ["O", 0.5157, 0.2056, 0.7708], ["O", 0.3197, 0.2425, 0.7354], ["O", 0.8146, 0.1899, 0.5506], ["N", 0.2041, 0.0447, 0.9657], ["Al", 0.9368, 0.3024, 0.7938], ["Al", 0.3065, 0.7054, 0.6363], ["Al", 0.1756, 0.8612, 0.6829], ["O", 0.8131, 0.949, 0.6039], ["Si", 0.3028, 0.4258, 0.8465], ["Si", 0.8457, 0.0065, 0.4757], ["N", 0.6372, 0.5996, 0.5403], ["O", 0.8959, 0.6895, 0.8052], ["N", 0.8884, 0.3746, 0.9751], ["O", 0.2138, 0.0041, 0.7002], ["Al", 0.9031, 0.6964, 0.9098], ["O", 0.241, 0.4336, 0.5003], ["O", 0.2124, 0.4701, 0.7138], ["O", 0.269, 0.8187, 0.8142], ["O", 0.3106, 0.3634, 0.7988], ["Al", 0.2491, 0.587, 0.4905], ["N", 0.3861, 0.8858, 0.9741], ["Al", 0.2947, 0.206, 0.5775], ["N", 0.4127, 0.6995, 0.5914], ["O", 0.8428, 0.9458, 0.52], ["Si", 0.6386, 0.6376, 0.9257], ["N", 0.7782, 0.3333, 0.7668], ["O", 0.4761, 0.985, 0.475], ["Si", 0.0157, 0.4511, 0.8671], ["Al", 0.3613, 0.8797, 0.492], ["Si", 0.7597, 0.7214, 0.7871], ["N", 0.5299, 0.8509, 0.7251], ["N", 0.377, 0.3896, 0.8881], ["N", 0.7786, 0.7465, 0.7352], ["N", 0.3268, 0.8623, 0.4363], ["O", 0.2096, 0.6275, 0.5468], ["N", 0.6926, 0.4305, 0.6852], ["Si", 0.6957, 0.3671, 0.905], ["N", 0.6683, 0.0398, 0.7369], ["N", 0.807, 0.3381, 0.4722], ["Al", 0.5534, 0.6451, 0.489], ["Al", 0.1848, 0.511, 0.5878], ["N", 0.7441, 0.7272, 0.8989], ["Si", 0.4404, 0.2558, 0.8959], ["N", 0.2854, 0.8774, 0.5438], ["Si", 0.926, 0.4268, 0.4902], ["N", 0.4762, 0.0829, 0.6771], ["Al", 0.3178, 0.1205, 0.697], ["O", 0.4609, 0.2297, 0.5958], ["O", 0.8281, 0.7252, 0.6599], ["O", 0.9089, 0.3427, 0.6757], ["Si", 0.391, 0.6575, 0.8801], ["Si", 0.4344, 0.7255, 0.7183], ["O", 0.0269, 0.4696, 0.5897], ["Al", 0.5245, 0.1225, 0.8185], ["O", 0.8665, 0.8876, 0.9861], ["O", 0.215, 0.8443, 0.6261], ["N", 0.7224, 0.0232, 0.8866], ["O", 0.0223, 0.5962, 0.8889], ["N", 0.5409, 0.4747, 0.5918], ["O", 0.6645, 0.5948, 0.7927], ["O", 0.4344, 0.1759, 0.8543], ["O", 0.3715, 0.3737, 0.4269], ["O", 0.0377, 0.2949, 0.7535], ["O", 0.4759, 0.4325, 0.7351], ["Al", 0.5331, 0.2043, 0.6453], ["Si", 0.9075, 0.7081, 0.7074], ["O", 0.5888, 0.7141, 0.9656], ["O", 0.1758, 0.247, 0.4544], ["Si", 0.1663, 0.3039, 0.5013], ["O", 0.3631, 0.162, 0.9271], ["O", 0.6358, 0.3267, 0.5292], ["N", 0.7357, 0.1236, 0.4709], ["O", 0.2605, 0.6886, 0.9035], ["O", 0.3168, 0.9647, 0.8779], ["O", 0.5346, 0.5261, 0.4561], ["O", 0.5318, 0.4102, 0.8039], ["O", 0.0583, 0.9349, 0.5739], ["N", 0.3922, 0.6661, 0.7634], ["N", 0.5314, 0.6306, 0.6903], ["Al", 0.2279, 0.2095, 0.9566], ["Al", 0.1187, 0.602, 0.7212], ["Si", 0.2711, 0.6759, 0.7969], ["N", 0.4463, 0.3725, 0.6601], ["Si", 0.7438, 0.2376, 0.5082], ["Si", 0.4277, 0.328, 0.7685], ["O", 0.2373, 0.2039, 0.5289], ["N", 0.6841, 0.0804, 0.9723], ["O", 0.2519, 0.0699, 0.6005], ["N", 0.1701, 0.6414, 0.4424], ["Al", 0.9027, 0.5628, 0.5747], ["N", 0.8517, 0.8987, 0.4361], ["Al", 0.9482, 0.319, 0.5703], ["N", 0.1699, 0.5331, 0.9611], ["O", 0.1569, 0.4243, 0.8565], ["N", 0.0653, 0.2535, 0.9509], ["Si", 0.6952, 0.1315, 0.9252]]}, "definitions": "The barrier for holes is the channel's valence edge less the insulator's, and that for electrons is the insulator's conduction edge less the channel's. By our own rule, the glass's valence edge passes over one filled level for every 20 anions, which in oxides usually puts it 0.2 to 0.7 eV under the highest, and with nitrogen can put it further. Its conduction edge passes over up to as many empty levels that are spread over fewer than ten atoms.", "run_times": ["r²SCAN and HSE06 on the channel's crystal in our DFT code (8 atoms): 26 s on 16 vCPUs (Intel Xeon).", "melt, quench and vibrations of the glass with PET-MAD, 6 runs (125 atoms): 3,149 to 3,242 s each on 4 vCPUs (AMD EPYC).", "r²SCAN relaxation of the glass in our DFT code, 6 runs (125 atoms): 119 to 479 s each on 16 vCPUs (AMD EPYC).", "levels of the glass in our DFT code, once with HSE06 and twice with dielectric-dependent PBE0, 6 runs (125 atoms): 176 to 347 s each on 16 vCPUs (AMD EPYC, Intel Xeon).", "melt and quench of the insulator on the channel with PET-MAD, 10 runs (245 atoms): 767 to 2,510 s each on 16 vCPUs (AMD EPYC, Intel Xeon).", "r²SCAN relaxation of the stack in our DFT code, 10 runs (245 atoms): 85 to 285 s each on 16 vCPUs (AMD EPYC, Intel Xeon)."]}